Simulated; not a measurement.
{"formula": "Eu2CrO3", "space_group": "Immm", "property": "Bader charges", "method": {"name": "r²SCAN+U (U = 1 eV on Cr), with Bader's analysis of the density", "program": "our DFT code", "known_error": "In our tests on over 100 crystals, our DFT code's and VASP's mean charges of an element differed by 0.01 e in the median, and by about 0.3 e at most, in perchlorates, where our DFT code's match a calculation with all the electrons."}, "notes": ["A Bader charge is not an oxidation state: in a salt it's usually smaller, and in an alloy it also counts how the atoms share the space.", "Our own script averages the atoms' charges, and gives any maximum of the density on a bond between two like atoms of a non-metal or metalloid to those atoms.", "Electrons between the atoms, as in an electride, count as an atom's unless the density has a maximum there.", "The remaining notes are on the crystal's structure and ground state.", "r²SCAN can make the volume of a compound of divalent Eu 5% too small.", "r²SCAN+U can choose the wrong magnetic order, or give one to a crystal that really has none."], "caution": "The crystal's structure or ground state is in some doubt; see the notes after the results.", "values": {"mean_charges_e": {"Eu": 1.59, "Cr": 1.07, "O": -1.41}, "mean_basin_volumes_Å3": {"Eu": 16.9, "Cr": 12.9, "O": 12.8}}, "structure": {"cell": {"a": 3.479, "b": 3.874, "c": 12.617}, "sites": [["Eu", "4i", 0, 0, 0.3532], ["Cr", "2a", 0, 0, 0], ["O", "2d", 0.5, 0, 0.5], ["O", "4i", 0, 0, 0.1611]], "relaxed_in": "r²SCAN+U (U = 1 eV on Cr)", "starting_structure": "a calculated one from the Open Quantum Materials Database"}, "ground_state": {"method": "r²SCAN+U", "program": "our DFT code", "energy_above_hull_meV_per_atom": 45, "magnetic_order": "antiferromagnetic"}, "notes_on_the_results": {"notes": ["The remaining notes are on the crystal's structure and ground state.", "The lowest calculated mixture of competing phases rests on the fitted energy of Cr, with which that metal's compounds are usually off by 0.1 eV for each of its atoms, and seldom by over 0.3. Alloys and other metal-rich compounds of Cr are left out in r²SCAN+U, and one of them might lower the mixture.", "In its magnetic order, a distortion strains the crystal by up to 0.3%, which is averaged out in the structure that is given.", "r²SCAN puts europium's filled 4f states too high, which often closes a gap. In that functional the crystal's electrons nearly fill whole bands, so the real one may well be a semiconductor."]}, "run_times": {"this_property": ["Our DFT code, r²SCAN+U single point with Bader charges (12 atoms, 512 k-points, spin-polarised): 5.6 min on 16 vCPUs (Intel Xeon)."]}}